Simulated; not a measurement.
{"formula": "Sr2AgCuSe2F2", "space_group": "P-4m2", "property": "refractive index and optical absorption", "method": {"name": "r²SCAN by independent particles, moved to HSE06's gap, without excitons, local fields, phonons or spin–orbit coupling", "program": "dft", "known_error": "In our tests on 54 crystals with direct gaps over 1.2 eV, it missed the refractive index measured below the gap by 3% on average, while Abbe numbers were about a quarter too high, and absorption near the edge was often only half the measured."}, "notes": ["The onsets share the error of HSE06's gap. In our tests on 80 compounds of Cu or Ag, HSE06 missed the measured gap by 0.35 eV on average, and was usually too narrow.", "The remaining notes are on the crystal's structure and ground state.", "r²SCAN puts Cu's and Ag's filled d levels too high, so such a compound's gap is typically 0.6 to 1.1 eV too narrow, and can close."], "caution": "Some of these results are doubtful; see the notes after them.", "structure": {"cell": {"a": 4.11, "c": 9.107}, "sites": [["Ag", "1a", 0, 0, 0], ["Sr", "2g", 0, 0.5, 0.3463], ["Cu", "1b", 0.5, 0.5, 0], ["Se", "2g", 0, 0.5, 0.815], ["F", "1c", 0.5, 0.5, 0.5], ["F", "1d", 0, 0, 0.5]], "relaxed_in": "r²SCAN", "starting_structure": "a calculated one from the Open Quantum Materials Database"}, "values": {"refractive_index_at_long_wavelengths": 2.29, "electronic_permittivity": 5.23, "refractive_index_at_589_nm": 2.46, "refractive_index_at_589_nm_by_polarisation": {"across c": 2.52, "along c": 2.36}, "birefringence_at_long_wavelengths": 0.065, "birefringence_at_589_nm": 0.156, "abbe_number": null, "onset_of_direct_absorption_at_1_per_μm_eV": 2.23, "onset_above_band_gap_eV": 0.04, "onset_of_direct_absorption_at_10_per_μm_eV": 3.72, "direct_absorption_at_589_nm_per_μm": 0, "efficiency_of_an_ideal_solar_cell_0.5_μm_thick_by_direct_absorption_percent": 16.9}, "ground_state": {"method": "r²SCAN", "program": "dft", "energy_above_hull_meV_per_atom": 29, "magnetic_order": "none"}, "notes_on_the_results": {"notes": ["Every transition is moved up by 0.67 eV, which makes the least direct gap 2.19 eV, as in HSE06. That is also its band gap.", "The transition across r²SCAN's least direct gap, at Γ, is allowed: its Kane energy 2|p|²/m is 1.90 eV, as a mean over polarisations (2.9 across c and 0.00 along c). That is summed over the 2 transitions within about 0.03 eV of the lowest.", "Some polarisation reaches 1 per μm at 2.21 eV, and at 3.09 eV all of them do, a spread of 0.87 eV. By axis, it is first reached at 2.21 eV across c and 3.09 eV along c.", "Up to 9 eV, the mean ε₂, smoothed, has peaks of 6.2 at 5.2 eV, 8.2 at 6.0 eV and 6.4 at 7.7 eV.", "The mean index rises by 0.1170 from 656 to 486 nm, for an Abbe number of 12.5, which doesn't count, since the crystal absorbs at or near those wavelengths.", "Sunlight (AM1.5G) offers 10.7 mA/cm² above the band gap of 2.19 eV, of which a film 500 nm thick on a mirror, with no reflection at its front, absorbs 9.7. With only the radiative loss of a perfect absorber with that gap, a film's efficiency would be 16.9%.", "Spin–orbit coupling, which is left out, narrows the band gap by 0.06 eV, and may move the onsets by as much."]}, "run_times": {"this_property": ["HSE06 single point (8 atoms, 64 k-points): 14 s on 16 vCPUs (AMD EPYC).", "r²SCAN single point with independent-particle optics, 2 runs (8 atoms, 100 k-points): 18 s (1 k-point for the optics, 24 empty bands) and 2.4 min (41 empty bands) on 4 vCPUs (AMD EPYC).", "Together these used 15 vCPU-minutes."]}}